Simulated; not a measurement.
{"formula": "Nb2IrAu", "space_group": "P4/mmm", "property": "optical response and colour of a metal", "method": {"name": "r²SCAN", "program": "dft", "known_error": "In our tests on 21 metals, its reflectance near 633 nm missed the measured one by 4 percentage points in the median, but by 19 to 28 in copper, TiN and AuAl₂, and in an earlier test by 38 in VN."}, "notes": ["The spectrum is that of independent particles, without local fields or spin–orbit coupling. The free electrons' damping isn't calculated, but taken as 0.1 eV. The transitions between bands are smeared by 0.1 eV, and their lifetimes, which would smooth peaks and dips, are left out.", "A reflectance is a flat surface's at normal incidence, and the colour is that of its mirror reflection in daylight. They and ε are means over polarisations. The film is free-standing and has that mean ε, and the sunlight is AM1.5G. The sphere is far smaller than the wavelength, and a value for a range is a mean over photon energy.", "r²SCAN puts the filled d bands of Au too high, so any transitions from them begin too low, in a true metal by some tenths of an eV.", "The lowest plasmon is taken as the first energy at which ε₁ rises through zero with an ε₂ under 2, or under 5 if that zero is sharp. The strongest peak of energy loss can lie far higher. Over 8 eV ε₁ often grazes zero, so the plasmon can be many eV wide, and another zero could have counted. Its energy hasn't been tested against measurement."], "values": {"unscreened_plasma_energy_of_free_electrons_eV": 6.08, "least_unscreened_plasma_energy_over_polarisations_eV": 4.24, "polarisation_of_plasmon_and_onset": "across c", "lowest_plasmon_eV": 12.86, "interband_onset_eV": null, "reflectance_percent": {"450 nm": 56, "550 nm": 57, "633 nm": 59, "650 nm": 60}, "permittivity_at_633_nm": {"ε1": -2.6, "ε2": 24}, "interband_ε2": {"0.5 eV": 60, "0.75 eV": 48, "1 eV": 47, "1.25 eV": 40, "1.5 eV": 27, "2 eV": 23, "3 eV": 19, "5 eV": 13}, "plasmonic_quality_−ε1/ε2_at_633_nm": 0.11, "colour_CIELAB": {"L*": 80, "a*": 0, "b*": 1, "C*": 1}, "sunlight_absorbed_by_an_opaque_piece_percent": 36, "daylight_through_a_10_nm_film_percent": 18, "width_of_hyperbolic_range_eV": 0.0, "absorption_of_a_small_sphere_in_water_um2_per_um3": {"400 to 700 nm": 12, "700 to 1350 nm": 3.9}, "mean_interband_ε2_from_800_to_2500_nm": 43}, "structure": {"cell": {"a": 2.838, "c": 8.241}, "sites": [["Nb", "2g", 0, 0, 0.2329], ["Ir", "1c", 0.5, 0.5, 0], ["Au", "1d", 0.5, 0.5, 0.5]], "relaxed_in": "r²SCAN", "starting_structure": "a calculated one from the Alexandria database"}, "ground_state": {"method": "r²SCAN", "program": "dft", "energy_above_hull_meV_per_atom": 8, "magnetic_order": "none"}, "notes_on_the_results": {"notes": ["The free electrons' plasma energy is 6.08 eV (6.8 across c and 4.2 along c). The plasmon is given for light polarised across c, where the crystal conducts best. With the transitions between bands, the lowest plasmon lies at 12.86 eV, where that polarisation's ε₁ rises through zero and ε₂, with the free electrons' part, is 1.6.", "For light polarised across c, the ε₂ of the transitions between bands is already over 1 at 0.3 eV, the lowest energy that is looked at, so no onset is given. A clear window, in which it stays under 1 just above the plasmon, is looked for only where the plasmon lies under 5 eV.", "At 633 nm, by axis, ε is −5.4 + 25i across c and 3.0 + 23i along c. Depending on the polarisation, it reflects 61% across c and 54% along c, a contrast of 8 points by the unrounded values.", "The absorption of a small sphere of it in water has no strong, clear peak between 0.5 and 5 eV, but rises to 40 μm² per μm³ by 5 eV. The sphere's plasmon needs ε₁ near −3.5 and a small ε₂.", "From 0.80 eV to 4.96 eV, ε₁ is negative for one polarisation and positive for another. But to count as hyperbolic it has to be larger in size than ε₂ in both, and no such range is 0.05 eV wide. Within that stretch it comes nearest at 1.56 eV, where ε is −12 + 29i across c and 7.6 + 26i along c."]}, "run_times": {"this_property": ["r²SCAN single point with independent-particle optics (4 atoms, 864 k-points, 432-point k-mesh for the optics, 69 bands, k·p interpolation between the k-points): 41 s on 4 vCPUs (AMD EPYC)."]}}